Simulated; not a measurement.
{"formula": "Ba2SiS4", "space_group": "Ama2", "property": "electric field gradients and quadrupole couplings", "method": {"name": "r²SCAN+rVV10", "program": "dft", "known_error": "In our tests on 74 crystals, 83 quadrupole couplings of various elements lay typically 10% from the measured ones, and within 25% four times in five, though small ones can be far off."}, "notes": ["The gradients are for atoms at rest. Vzz is the tensor's principal value of largest size. A coupling is the size of eQVzz/h, for the isotope's tabulated quadrupole moment Q (Stone, IAEA, INDC(NDS)-0833, 2021). A site's number counts its element's sites in the structure's order.", "The remaining notes are on the crystal's structure and ground state.", "The gap in r²SCAN+rVV10 is typically 20 to 30% too narrow, by our tests."], "caution": "The crystal's structure or ground state is in some doubt; see the notes after the results.", "values": {"sites": {"Ba1": {"Vzz_1e21_V_per_m2": -14.5, "asymmetry": 0.15, "isotope": "137Ba", "quadrupole_coupling_size_MHz": 82.9, "highest_NQR_line_MHz": 41.6}, "Ba2": {"Vzz_1e21_V_per_m2": -13.4, "asymmetry": 0.06, "isotope": "137Ba", "quadrupole_coupling_size_MHz": 76.7, "highest_NQR_line_MHz": 38.4}, "Si": {"Vzz_1e21_V_per_m2": 0.68, "asymmetry": 0.73}, "S1": {"Vzz_1e21_V_per_m2": 10.7, "asymmetry": 0.06, "Vzz_axis": "towards a neighbouring Si", "isotope": "33S", "quadrupole_coupling_size_MHz": 18.0, "highest_NQR_line_MHz": 8.99}, "S2": {"Vzz_1e21_V_per_m2": 9.82, "asymmetry": 0.17, "Vzz_axis": "towards a neighbouring Si", "isotope": "33S", "quadrupole_coupling_size_MHz": 16.5, "highest_NQR_line_MHz": 8.28}, "S3": {"Vzz_1e21_V_per_m2": 10.3, "asymmetry": 0.06, "Vzz_axis": "towards a neighbouring Si", "isotope": "33S", "quadrupole_coupling_size_MHz": 17.3, "highest_NQR_line_MHz": 8.63}}}, "structure": {"cell": {"a": 10.071, "b": 10.545, "c": 7.379}, "sites": [["Ba", "4a", 0, 0, 0], ["Ba", "4b", 0.25, 0.1798, 0.4483], ["Si", "4b", 0.25, 0.2804, 0.9633], ["S", "4b", 0.25, 0.0994, 0.8344], ["S", "4b", 0.25, 0.4167, 0.7469], ["S", "8c", 0.0751, 0.2939, 0.1256]], "relaxed_in": "r²SCAN+rVV10", "starting_structure": "a calculated one from the Open Quantum Materials Database"}, "ground_state": {"method": "r²SCAN+rVV10", "program": "dft", "energy_above_hull_meV_per_atom": 71, "magnetic_order": "none"}, "notes_on_the_results": {"notes": ["By Löwdin's projections, S1's p orbital along the axis of Vzz holds 1.38 electrons, and the two across it 1.67 each on average; S2's p orbital along the axis of Vzz holds 1.37 electrons, and the two across it 1.69 each on average; S3's p orbital along the axis of Vzz holds 1.37 electrons, and the two across it 1.69 each on average. These counts move charge from anions to cations, so they compare only between sites with like neighbours, and to about 0.03 electron. In our tests such counts followed large changes of a gradient, but not always those of about 10%.", "The remaining notes are on the crystal's structure and ground state.", "The crystal lies 71 meV per atom above another structure of this formula, one built by analogy with a form of Sr₂SiS₄, in space group P2_1/m.", "Another structure of this formula, one from the Materials Project in space group Pnma, lies 67 meV per atom below the crystal."]}, "run_times": {"this_property": ["r²SCAN+rVV10 single point with electric field gradients (14 atoms, 96 k-points): 53 s on 4 vCPUs (Intel Xeon).", "r²SCAN+rVV10 single point (14 atoms, 96 k-points): 28 s on 4 vCPUs (AMD EPYC).", "Together these used 5.4 vCPU-minutes."]}}